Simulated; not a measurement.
{"formula": "Sr2Cu2O5", "space_group": "Ima2", "property": "magnetic ground state among collinear orders", "method": {"name": "r²SCAN", "program": "dft", "known_error": "On oxides and halides that come out as metals without a U in our tests, it told rightly whether a magnet has a net moment or is an antiferromagnet in 25 of 44, and gave moments to 32 of 38 that have no magnetic order. Its competing phases and elements may have used any of our builds. Put on one zero, their energies agreed within 0.13 meV per atom in nine of ten, but about one magnetic run in fifty ended in another state."}, "notes": ["The moments are spins alone, and a site's is that within a sphere whose radius is about 0.4 of its atom's shortest bond.", "A label such as Cu1 counts that element's sites, in the structure's order.", "Without a U, r²SCAN can turn an insulating oxide or halide with moments into a metal.", "r²SCAN can give a metal moments that are too large, or that the real one lacks, and can choose the wrong order."], "caution": "Some of these results are doubtful; see the notes after them.", "values": {"magnetic_order": "antiferromagnetic", "kind_of_order_is_decided_in_this_method": true, "net_moment_μB_per_formula_unit": 0.0, "site_moments_μB": {"Cu1": [0.34, -0.34], "Cu2": [0.05, -0.05], "O3": [0.09, -0.09]}, "list_of_orders": [{"order": "the ground state's order (spins opposed in all of the Cu1–Cu1 pairs at 3.83 Å and none at 7.95 Å)", "energy_meV_per_magnetic_atom": -3.4}, {"order": "spins opposed in all of the Cu1–Cu1 pairs at 3.83 Å and all at 7.95 Å", "energy_meV_per_magnetic_atom": -1.9}, {"order": "no moments", "energy_meV_per_magnetic_atom": 0}]}, "structure": {"cell": {"a": 15.99, "b": 5.387, "c": 5.432}, "sites": [["Sr", "8c", 0.1096, 0.0021, 0], ["Cu", "4a", 0, 0, 0.5007], ["Cu", "4b", 0.25, 0.5575, 0.0259], ["O", "4b", 0.25, 0.6317, 0.3523], ["O", "8c", 0.0019, 0.7488, 0.2529], ["O", "8c", 0.1394, 0.0183, 0.4922]], "relaxed_in": "r²SCAN", "starting_structure": "a calculated one from the Alexandria database"}, "ground_state": {"method": "r²SCAN", "program": "dft", "energy_above_hull_meV_per_atom": 110}, "notes_on_the_results": {"notes": ["By their coarse meshes of k-points, the list's energies can be several meV off.", "Another structure of this formula, one from the Materials Project in space group Pbam, lies 55 meV per atom below the crystal.", "Spins are opposed in all of the Cu1–Cu1 pairs at 3.82 Å and in none at 5.39 Å. The spins form alternating (001) layers, 2.7 Å apart. The pairs that O bridges at over 140° are Cu–O–Cu at 3.82 Å (178°), all opposed.", "This is the lowest state found from nine collinear starts. The list's distances and energies, per magnetic atom, are from rougher runs with fewer k-points, on the structure relaxed from parallel spins. With the two compared states relaxed and with the full k-points, this state lies 4.4 meV per magnetic atom below the state without moments. The atoms that count as magnetic here are half of the Cu."]}}